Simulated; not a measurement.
{"formula": "EuFeP2O7", "space_group": "P-1", "property": "orbital make-up of the electronic states", "method": {"name": "r²SCAN+U (U = 2.5 eV on Fe), with Löwdin's projections of the states", "program": "our DFT code", "known_error": "In our tests on eleven compounds of Cr to Ni, VASP's U, which acts on other orbitals than our DFT code's, gave the d states 1 to 9 points more of the valence edge, in one made the lowest empty state another band's, and moved the d states' centre up by up to 0.4 eV and the anion's p down by up to 0.6 in the five where those were compared, while another choice of orbitals often changes a share by 10 to 60% of itself."}, "notes": ["Our DFT code projects the states on free atoms' orbitals, made orthogonal by Löwdin's method, and our own script averages over energy, so counts and shares are approximate.", "A shell's centre is the mean energy of the middle 80% of its filled states, over all its element's atoms, and its marks are the means around their 10% and 90% points. Its count includes its share of the bonds, so a formally empty shell has one too.", "Energies are from the valence-band top, and states are counted down to −12 eV. A shell may have gaps between its marks, so its centre is a mean and needn't be a level. Weight in a distant band can pull a mark far out, and the centre too.", "The U lowers the filled states of the shell that it acts on and raises the empty ones, so these figures depend on its size.", "The shares of the highest filled and the lowest empty state are means over any states that are degenerate with them. Those within 0.3 eV can differ, since a flatter band nearby can outweigh that state.", "The rest of the states lies in shells that aren't named, such as most elements' outer s, or in no orbital, as between the atoms. Most metals' empty p shells aren't projected on, so their neighbours' counts and shares take in part of that weight.", "The d shell of Eu is wide enough to take in part of the neighbours' states, so its weight in the filled states can be too high.", "These states are calculated without spin–orbit coupling, which would split Eu 4f.", "The remaining notes are on the crystal's structure and ground state.", "r²SCAN can make the volume of a compound of divalent Eu 5% too small.", "r²SCAN puts europium's filled 4f states too high, so the real gap may be much wider than r²SCAN's.", "r²SCAN+U can choose the wrong magnetic order, or give one to a crystal that really has none."], "caution": "Some of these results are doubtful; see the notes after them.", "structure": {"cell": {"a": 6.735, "b": 6.719, "c": 6.541, "alpha": 66.01, "beta": 89.4, "gamma": 83.34}, "sites": [["Eu", "2i", 0.1364, 0.2341, 0.2825], ["Fe", "2i", 0.3438, 0.4036, 0.72], ["P", "2i", 0.1337, 0.7286, 0.244], ["P", "2i", 0.3631, 0.8613, 0.8365], ["O", "2i", 0.0275, 0.3744, 0.8297], ["O", "2i", 0.0536, 0.8635, 0.3677], ["O", "2i", 0.2258, 0.8983, 0.0274], ["O", "2i", 0.2609, 0.7076, 0.7679], ["O", "2i", 0.3052, 0.5462, 0.3726], ["O", "2i", 0.3725, 0.0908, 0.6597], ["O", "2i", 0.4331, 0.2478, 0.0457]], "relaxed_in": "r²SCAN+U (U = 2.5 eV on Fe)", "starting_structure": "a guess, made by putting other elements into another crystal's structure, and relaxing or resizing it with learned potentials"}, "values": {"filled_shells": {"Eu 5d": {"electrons_per_atom": 0.8, "centre_eV": -7.76, "lower_mark_eV": -10.5, "upper_mark_eV": -5.3}, "Eu 4f": {"electrons_per_atom": 7.0, "centre_eV": -0.07, "lower_mark_eV": -0.1, "upper_mark_eV": 0.0}, "Fe 3d": {"electrons_per_atom": 6.2, "centre_eV": -6.09, "lower_mark_eV": -8.8, "upper_mark_eV": -3.2}, "P 3p": {"electrons_per_atom": 1.0, "centre_eV": -9.48, "lower_mark_eV": -11.0, "upper_mark_eV": -6.8}, "O 2p": {"electrons_per_atom": 4.8, "centre_eV": -7.32, "lower_mark_eV": -10.3, "upper_mark_eV": -5.2}}, "shares_within_0.3_eV_of_the_valence_band_top_percent": {"Eu 4f": 98, "Fe 3d": 1}, "shares_within_0.3_eV_of_the_conduction_band_bottom_percent": {"Fe 3d": 91, "Eu 4f": 3, "O 2p": 2, "Eu 5d": 1, "the rest": 3}, "shares_of_the_highest_filled_state_percent": {"Eu 4f": 98, "O 2p": 1}, "shares_of_the_lowest_empty_state_percent": {"Fe 3d": 84, "Eu 4f": 6, "O 2p": 2, "Eu 5d": 2, "the rest": 6}, "other_spins_edge_below_the_valence_band_top_eV": 4.16, "other_spins_edge_above_the_conduction_band_bottom_eV": 0.52, "top_and_bottom_have_opposite_spins": false}, "ground_state": {"method": "r²SCAN+U", "program": "our DFT code", "energy_above_hull_meV_per_atom": 15, "magnetic_order": "ferrimagnetic", "kind_of_order_is_decided_in_this_method": false}, "notes_on_the_results": {"notes": ["What a shell has below the lowest energy that is counted, as in the 2s bands of N, O and F, is left out, so its count can be short. That limit may run through a band here, so the marks and centres of P 3p and O 2p may depend on it.", "The remaining notes are on the crystal's structure and ground state.", "The lowest calculated mixture of competing phases rests on the fitted energy of Fe, with which that metal's compounds are usually off by 0.1 eV for each of its atoms, and seldom by over 0.3. Alloys and other metal-rich compounds of Fe are left out in r²SCAN+U, and one of them might lower the mixture.", "Going by its formulas, the lowest mixture of competing phases holds more trivalent Eu than the crystal does. r²SCAN binds that ion too weakly, and so puts the crystal too low against that mixture.", "The magnetic order is undecided, since the lowest states are too close to rank with confidence.", "The electrons with a U may settle in several states, and this is the lowest that a search found in this cell."]}, "run_times": {"this_property": ["Our DFT code, r²SCAN+U single point with density of states (22 atoms, 5×5×5 k-mesh, 810-point k-mesh for the density of states, spin-polarised): 9.4 min on 16 vCPUs (Intel Xeon)."]}}